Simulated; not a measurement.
{"formula": "C11H13NO", "space_group": "P2_1", "property": "band gap under pressure", "method": {"name": "r²SCAN+rVV10, from cells of slightly less and more volume with the shape and atoms relaxed, at 0 K", "program": "dft", "known_error": "In our tests of r²SCAN on nine mostly stiff crystals without moments, the gap's dE/d ln V was on average 1.0 eV from the measured one and its dE/dP 7 meV per GPa, though a soft crystal's error per GPa can be many times that."}, "notes": ["Its molecules, chains or layers are only weakly bound to one another, so the modulus, and any slope per GPa, is rough.", "The remaining notes are on the crystal's structure and ground state.", "In a crystal of molecules, the gap in r²SCAN+rVV10 was typically 35 to 45% narrower than by G₀W₀ in our tests."], "caution": "Some of these results are doubtful; see the notes after them.", "structure": {"cell": {"a": 6.246, "b": 8.293, "c": 8.93, "beta": 106.58}, "sites": [["C", "2a", 0.0175, 0, 0.1821], ["C", "2a", 0.0425, 0.9086, 0.0581], ["C", "2a", 0.0775, 0.1043, 0.6816], ["C", "2a", 0.1341, 0.2162, 0.5628], ["C", "2a", 0.1444, 0.3867, 0.0699], ["C", "2a", 0.1667, 0.659, 0.6784], ["C", "2a", 0.189, 0.5677, 0.8237], ["C", "2a", 0.1834, 0.0447, 0.3337], ["C", "2a", 0.3518, 0.4532, 0.0746], ["C", "2a", 0.3761, 0.5456, 0.9506], ["C", "2a", 0.3814, 0.2544, 0.6019], ["H", "2a", 0.0423, 0.329, 0.5586], ["H", "2a", 0.1031, 0.5879, 0.3459], ["H", "2a", 0.1289, 0.3175, 0.1691], ["H", "2a", 0.1366, 0.1554, 0.7989], ["H", "2a", 0.1557, -0.0133, 0.6809], ["H", "2a", 0.2011, 0.8541, 0.0598], ["H", "2a", 0.2434, 0.9386, 0.4073], ["H", "2a", 0.3307, 0.1074, 0.3187], ["H", "2a", 0.4161, 0.3341, 0.5146], ["H", "2a", 0.4347, 0.3133, 0.7158], ["H", "2a", 0.4819, 0.1455, 0.6074], ["H", "2a", 0.4928, 0.4301, 0.1757], ["H", "2a", 0.4652, 0.0999, 0.048], ["O", "2a", 0.3129, 0.732, 0.6375], ["N", "2a", 0.0525, 0.1492, 0.4055]], "relaxed_in": "r²SCAN+rVV10", "starting_structure": "a measured one from the Crystallography Open Database"}, "values": {"gap_slope_with_pressure_meV_per_GPa": -80.3, "gap_slope_with_log_volume_eV": 0.94, "least_direct_gap_slope_with_log_volume_eV": 0.9, "hydrostatic_bulk_modulus_GPa": 11.7}, "ground_state": {"method": "r²SCAN+rVV10", "program": "dft", "energy_above_hull_meV_per_atom": 121, "band_gap_eV": 3.79, "magnetic_order": "none"}, "notes_on_the_results": {"notes": ["With 2% less and more volume (steps of 0.02 in ln V), and the shape and atoms relaxed, the pressure changes by +0.25 and −0.22 GPa, which is a bulk modulus of 11.7 GPa. Each 1% of volume changes a by 0.21%, b by 0.59% and c by 0.18%, and the angles too.", "The r²SCAN+rVV10 gap changes by −19 meV when squeezed and by +18 meV when stretched, so dE/d ln V is 0.94 eV and dE/dP is −80.3 meV per GPa.", "The least direct gap changes by −18 meV when squeezed and by +18 meV when stretched, so its dE/d ln V is 0.90 eV and its dE/dP is −76.2 meV per GPa.", "A slope of under 1 eV in the volume is within the method's error, so even its sign is unsure.", "The remaining notes are on the crystal's structure and ground state.", "Its volume ends 6% smaller than in the measured structure from which it began. The calculation leaves out thermal and zero-point expansion."]}, "run_times": {"this_property": ["r²SCAN+rVV10 relaxation in a fixed cell, 7 runs (52 atoms, 90 k-points): from 34 s (1 step) to 2.4 min (10 steps) on 16 vCPUs, summing to 12 min.", "r²SCAN+rVV10 single point with band energies, 3 runs (52 atoms, 24 k-points): from 19 s to 46 s (both of those: bands at 39 k-points) on 16 vCPUs (Intel Xeon), summing to 87 s.", "Together these used 3.5 vCPU-hours."]}}